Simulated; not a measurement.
{"formula": "CmPt2", "space_group": "Fd-3m", "property": "surface energy and work function", "of": {"face": "(1 0 0)", "terminations": ["2 Pt, with Cm at 0.96 Å beneath it as cut", "Cm, with 2 Pt at 0.96 Å beneath it as cut"]}, "method": {"name": "r²SCAN on a slab", "program": "dft", "known_error": "In our r²SCAN tests on four faces of Fe and Ni, work functions were 0.25 to 1.0 eV too low, and Fe's mean surface energy matched measurement; other magnets' are untested."}, "notes": ["The slab was started in the crystal's magnetic order, and no other was tried at the face.", "The surface stress is rough: in our test on one face of a metal, it went from 0.8 to 1.9 N/m with the mesh and the thickness.", "The moments are sizes, for each element's outermost atoms, however deep those lie. Each is within a sphere whose radius is about 0.4 of its atom's shortest bond, so a change in that bond at the face changes the value by that alone.", "The cut breaks 33.7 Cm–Pt (3.19 Å), 13.5 Pt–Pt (2.72 Å) and 6.7 Cm–Cm (3.34 Å) bonds per nm², for the two new faces together.", "The slab's two sides differ, so its energy and stress are their means, and any pair of numbers is in the order of the terminations.", "The slab is bare and stoichiometric. A learned potential (PET-OMat, with Pu for Cm) chose its cut and starting positions, from which r²SCAN relaxed it, with its middle held. A reconstruction may have been missed, and no other thickness was tried.", "The values leave out spin–orbit coupling.", "The remaining notes are on the crystal's structure and ground state.", "Nearly all the compounds of Cm from which the hull is built are copies of like elements' compounds, so a missing competing phase is likelier than usual.", "r²SCAN can choose the wrong magnetic order in a metal."], "structure": {"origin_choice": 2, "cell": {"a": 7.706}, "sites": [["Cm", "8a", 0.125, 0.125, 0.125], ["Pt", "16d", 0.5, 0.5, 0.5]], "relaxed_in": "r²SCAN", "starting_structure": "a measured one from the Crystallography Open Database", "slab": {"atoms": 36, "thickness_A": 11.6, "surface_cell": {"a": 5.45, "b": 10.9, "gamma": 90.0}}}, "values": {"mean_surface_energy_J_per_m2": 1.74, "work_function_eV": [4.39, 3.2], "mean_tensile_surface_stress_averaged_over_directions_N_per_m": 1.7, "outer_atoms_move_out_from_slab_middle_A": [{"Pt": -0.18}, {"Cm": -0.19}], "moment_within_spheres_of_topmost_atoms_μB": [{"Cm": 6.86}, {"Cm": 6.88}], "their_moment_within_spheres_in_the_crystal_μB": [{"Cm": 6.87}, {"Cm": 6.87}]}, "ground_state": {"method": "r²SCAN", "program": "dft", "energy_above_hull_meV_per_atom": 0, "magnetic_order": "antiferromagnetic"}, "notes_on_the_results": {"notes": ["Another cut of this face gives 1.51 J/m²."]}, "run_times": {"this_property": ["The learned potential PET-OMat, first guess at the structure, which DFT may not use (12 atoms): 8 s on 4 vCPUs (AMD EPYC).", "The learned potential PET-OMat, screening and relaxations of candidate slabs, 3 runs (at most 96 atoms): from 51 s (1 face) to 1.8 min (7 faces) on 16 vCPUs, summing to 3.6 min.", "r²SCAN relaxation in a fixed cell, 5 runs (spin-polarised, cell with vacuum): from 4.9 min (24 atoms, 49 k-points, 5 steps) to 2.9 h (48 atoms, 28 k-points, 17 steps) on 16 vCPUs (AMD EPYC), summing to 5.4 h.", "r²SCAN relaxation in a fixed cell, 2 runs (72 atoms, 16 k-points, spin-polarised, cell with vacuum): 2.3 h (9 steps) and 4.9 h (12 steps) on 32 vCPUs (AMD EPYC).", "r²SCAN single point, 6 runs (spin-polarised): from 97 s (12 atoms, 800 k-points) to 43 min (36 atoms, 60 k-points, cell with vacuum) on 16 vCPUs (AMD EPYC), summing to 66 min.", "r²SCAN single point, 7 runs (spin-polarised): from 4.7 min (24 atoms, 425 k-points) to 2.4 h (72 atoms, 30 k-points, cell with vacuum) on 32 vCPUs, summing to 5.0 h.", "Together these used 495 vCPU-hours.", "These runs were for 7 cuts of its faces together."]}}